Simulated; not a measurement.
{"formula": "Ti8GeSb2", "space_group": "C2/m", "property": "magnetic ordering temperature, exchange couplings and magnons", "method": {"name": "r²SCAN linear response, with a classical Monte Carlo", "program": "The DFT code and UppASD 6.0.2"}, "notes": ["The spins are turned slightly, with all the electrons free to relax, and the energy is mapped on E = −Σ J e·e over pairs of unit vectors, so a positive J favours parallel spins.", "The model leaves out anisotropy, which can hold a collinear order against a small gain.", "The Curie–Weiss temperature is much rougher than an ordering temperature, and can have the wrong sign where couplings compete.", "A coupling's neighbours are the number of such pairs that an atom of its first site has, on average.", "An element's sites are numbered as they come in the structure.", "The values leave out spin–orbit coupling.", "The remaining notes are on the crystal's structure and ground state.", "r²SCAN can give a metal moments that are too large, or that the real one lacks, and can choose the wrong order."], "caution": "The crystal's structure or ground state is in some doubt; see the notes after the results.", "values": {"curie_temperature_K": null, "mean_field_temperature_K": null, "curie_weiss_temperature_K": -115, "model_keeps_the_order": false, "magnon_bandwidth_meV": null, "mean_spins_with_what_they_induce_μB": {"Ti1": 0.5, "Ti2": 0.87, "Ti3": 0.79, "Ti4": 1.56}, "chief_couplings": [{"pair": "Ti1–Ti1", "distance_Å": 2.71, "neighbours": 1, "spins": "opposed", "J_meV": 3.8}, {"pair": "Ti1–Ti2", "distance_Å": 2.72, "neighbours": 0.5, "spins": "opposed", "J_meV": -3.4}, {"pair": "Ti1–Ti2", "distance_Å": 2.72, "neighbours": 0.5, "spins": "opposed", "J_meV": -0.6}, {"pair": "Ti1–Ti2", "distance_Å": 3.06, "neighbours": 0.5, "spins": "opposed", "J_meV": -12.8}, {"pair": "Ti1–Ti2", "distance_Å": 3.06, "neighbours": 0.5, "spins": "opposed", "J_meV": -9.4}, {"pair": "Ti2–Ti3", "distance_Å": 2.81, "neighbours": 1, "spins": "parallel", "J_meV": 10.9}, {"pair": "Ti2–Ti3", "distance_Å": 2.81, "neighbours": 1, "spins": "parallel", "J_meV": 7.3}, {"pair": "Ti2–Ti3", "distance_Å": 2.84, "neighbours": 1, "spins": "opposed", "J_meV": 13.5}, {"pair": "Ti2–Ti3", "distance_Å": 3.21, "neighbours": 0.5, "spins": "opposed", "J_meV": -21.9}, {"pair": "Ti2–Ti3", "distance_Å": 3.21, "neighbours": 0.5, "spins": "opposed", "J_meV": -13.9}, {"pair": "Ti1–Ti4", "distance_Å": 2.85, "neighbours": 1, "spins": "parallel", "J_meV": -2.3}, {"pair": "Ti1–Ti3", "distance_Å": 2.85, "neighbours": 0.5, "spins": "parallel", "J_meV": 2.3}, {"pair": "Ti1–Ti3", "distance_Å": 2.85, "neighbours": 0.5, "spins": "parallel", "J_meV": 1.0}, {"pair": "Ti3–Ti3", "distance_Å": 2.94, "neighbours": 2, "spins": "opposed", "J_meV": 14.6}, {"pair": "Ti2–Ti4", "distance_Å": 3.22, "neighbours": 1, "spins": "opposed", "J_meV": -8.9}, {"pair": "Ti2–Ti2", "distance_Å": 3.72, "neighbours": 2, "spins": "opposed", "J_meV": -15.3}, {"pair": "Ti2–Ti2", "distance_Å": 5.29, "neighbours": 1, "spins": "opposed", "J_meV": -13.7}]}, "structure": {"cell": {"a": 15.746, "b": 4.713, "c": 5.187, "beta": 94.72}, "sites": [["Ti", "4i", 0.0862, 0, 0.5433], ["Ti", "4i", 0.1675, 0, 0.0996], ["Ti", "4i", 0.2659, 0, 0.6656], ["Ti", "4i", 0.4581, 0, 0.7456], ["Ge", "2a", 0, 0, 0], ["Sb", "4i", 0.3485, 0, 0.2104]], "relaxed_in": "r²SCAN", "starting_structure": "a calculated one from the Alexandria database"}, "ground_state": {"method": "r²SCAN", "program": "dft", "energy_above_hull_meV_per_atom": 85, "magnetic_order": "ferrimagnetic"}, "notes_on_the_results": {"notes": ["In this calculation it is a metal.", "All of one atom's couplings add up to: Ti1 +51.9, Ti2 +134, Ti3 +44.3, Ti4 +24.1 meV. In such a sum each counts as positive where it favours this order. The model fades them out between 12 and 24 Å, and each sum is of the faded ones, though the chief couplings are given whole. Couplings that aren't listed change these sums markedly. Pairs that the crystal's symmetry relates have different couplings in this order, which no Heisenberg model on a rigid lattice would give. The couplings are therefore averaged, and then add up to: Ti1 +51.9, Ti2 +134, Ti3 +44.3, Ti4 +24.1 meV. In the model, parallel spins lie 48 meV per spin above this order, with the structure held.", "Cooled in UppASD, the model ends in a spiral or canted state, 3.1 meV per spin below this order. That gain is 8.2% of the cooled state's energy. In that state the Ti2–Ti3 pairs at 2.81 Å that are parallel in this order have a mean cosine of +0.12, and the Ti3–Ti3 pairs at 2.94 Å that are opposed in this order have a mean cosine of +0.45. That is for the averaged couplings. With those that were calculated, a small turn lowers this order's energy markedly, so a canted state or another order may lie lower.", "In a classical Monte Carlo (UppASD) the cooled state orders at 231 K, against 373 K in mean field. Since that state isn't the collinear order that was calculated, neither of its temperatures is given as a value. Couplings from small turns may not hold so far from the calculated order, so they suggest only that turning some spins would lower it. Pairs with the small moments of Ti1, Ti2 and Ti3 carry 97% of the couplings. Such moments change their size as they turn, which the model leaves out, so the temperatures are rough. In a ferrimagnet the Curie–Weiss temperature describes only the susceptibility far above the transition, and says little about the transition itself.", "The response is on a k-mesh of 576 points, with a smearing of 0.1 eV.", "A metal's distant couplings converge slowly. In our test on 142 metals of up to 16 atoms, by the force theorem, a k-mesh 1.5 times as fine, with the couplings faded out by 36 Å, changed the mean-field temperature by a median 1%. It changed those stiffnesses and magnon speeds that we would give as values by a median 3%, and one in ten by over 14%, and it reversed the order's stability against small turns in 9 of the metals.", "The remaining notes are on the crystal's structure and ground state.", "In its magnetic order, a distortion shifts atoms by up to 0.01 Å, which is averaged out in the structure that is given."]}, "run_times": {"this_property": ["r²SCAN single point (11 atoms, 100 k-points, spin-polarised, light settings): 15 s on 4 vCPUs (AMD EPYC).", "r²SCAN single point with exchange couplings (11 atoms, 576 k-points, spin-polarised): 20 min on 60 vCPUs (Intel Xeon).", "UppASD, classical Heisenberg Monte Carlo temperature scan with the model's ground state (7 spins and 7,423 couplings per cell, supercells of some thousands of spins): 11 min on 4 vCPUs (AMD EPYC).", "Together these used 21 vCPU-hours."]}}